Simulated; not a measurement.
{"formula": "MnFe3Al", "space_group": "P2_1/c", "property": "plasma frequency and Fermi velocity", "method": {"name": "r²SCAN", "program": "The DFT code and BoltzTraP2 26.3.1", "known_error": "In our tests on 28 metals, its plasma frequencies missed the measured ones by 13% in the median and were mostly too high, most of all in the magnets Fe and FeSn, at 1.7 and 2.6 times the measured."}, "notes": ["BoltzTraP2 interpolated the bands from 4828 irreducible k-points. The sums over the Fermi surface are at 300 K, without spin–orbit coupling. The plasma frequency is Drude's, unscreened. All electrons are taken to have one mean free path λ, which isn't calculated. Correlations that make electrons heavier are left out.", "These are the figures of the magnetic order that is given, and can change much with that order.", "The remaining notes are on the crystal's structure and ground state.", "r²SCAN puts the magnetic metals Cr, Fe and Co too low in energy beside many of their compounds, so one that has been made can seem unstable, most of all where that element is among its competing phases.", "r²SCAN can give a metal moments that are too large, or that the real one lacks, and can choose the wrong order."], "structure": {"cell": {"a": 4.804, "b": 8.342, "c": 7.146, "beta": 118.49}, "sites": [["Mn", "4e", 0.2185, 0.1269, 0.1551], ["Fe", "4e", 0.0082, 0.6251, 0.7551], ["Fe", "4e", 0.1635, 0.6215, 0.1405], ["Fe", "4e", 0.4097, 0.1124, 0.5581], ["Al", "4e", 0.3953, 0.6393, 0.5458]], "relaxed_in": "r²SCAN", "starting_structure": "a calculated one from the Alexandria database"}, "values": {"plasma_frequency_eV": 4.37, "rms_fermi_velocity_1e5_m_per_s": 4.07, "resistivity_times_mean_free_path_1e-16_ohm_m2": 14.1, "lowest_plasma_frequency_eV": 4.05, "highest_plasma_frequency_eV": 4.58, "resistivity_times_mean_free_path_along_best_axis_1e-16_ohm_m2": 13.5, "resistivity_times_mean_free_path_along_worst_axis_1e-16_ohm_m2": 14.9, "spin_polarisation_of_current_percent": 86}, "ground_state": {"method": "r²SCAN", "program": "dft", "energy_above_hull_meV_per_atom": 66, "magnetic_order": "ferromagnetic"}, "notes_on_the_results": {"notes": ["The plasma frequency is 4.58 eV at 18° from a, 4.46 along b and 4.05 at 18° from the normal to the ab plane, with a root mean square of 4.37.", "The resistivity times λ is 13.5 × 10⁻¹⁶ Ω m² at 17° from [10−1], 14.1 along b and 14.9 at 8° from [101], with a harmonic mean of 14.1.", "The mean plasma frequency is 4.21 eV for the majority spin and 1.15 eV for the minority spin, which add in squares. In these sums the two spins have 0.19 and 0.36 states per eV and atom, with root-mean-square velocities of 6.70 and 1.33 × 10⁵ m/s. With one relaxation time, the current's spin polarisation is 86%, in favour of the majority spin."]}, "run_times": {"this_property": ["r²SCAN single point with band energies, 43 runs (20 atoms, 350 k-points, spin-polarised): from 43 s (bands at 126 k-points) to 2.1 min (bands at 230 k-points) on 16 vCPUs (AMD EPYC), summing to 58 min.", "BoltzTraP2, band interpolation and Boltzmann transport, 4 runs (20 atoms): from 11 s (21 bands, 100 irreducible k-points) to 30 s (24 bands, 1,716 irreducible k-points) on 4 vCPUs (AMD EPYC), summing to 75 s.", "BoltzTraP2, band interpolation and Boltzmann transport (20 atoms, 24 bands, 4,828 irreducible k-points): 2.5 min on 32 vCPUs (AMD EPYC).", "Together these used 17 vCPU-hours."]}}